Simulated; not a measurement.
{"formula": "C15H9F5N2O3", "space_group": "P-1", "property": "band gap", "method": {"name": "HSE06, without phonons or spin–orbit coupling, but for the values that name the coupling", "program": "dft", "known_error": ""}, "notes": ["HSE06's band edges were sought on its k-mesh, at points where the ground state's bands lie at or near their edges, and where its own levels pointed to a narrower gap. So a place that symmetry doesn't fix is usually taken from those bands, and is only rough.", "Coordinates of k are in the reciprocal axes of the conventional cell."], "values": {"band_gap_eV": 3.51, "gap_type": "indirect, but nearly direct", "valence_top_at": "zone-boundary point k = (0.5, 0, 0.5)", "conduction_bottom_at": "near k = (0.24, 0.03, 0.39)", "least_direct_gap_eV": 3.54, "least_direct_gap_at": "zone-boundary point k = (0.5, 0, 0.5)", "band_gap_with_spin_orbit_eV": 3.51}, "structure": {"cell": {"a": 4.634, "b": 12.943, "c": 12.829, "alpha": 63.2, "beta": 85.23, "gamma": 84.36}, "sites": [["C", "2i", 0.0293, -0.0049, 0.2385], ["C", "2i", 0.023, 0.4138, 0.6834], ["C", "2i", 0.057, 0.2665, 0.6174], ["C", "2i", 0.0746, 0.2068, 0.1135], ["C", "2i", 0.1467, 0.7921, 0.2924], ["C", "2i", 0.1441, 0.1075, 0.2156], ["C", "2i", 0.1458, 0.3701, 0.6079], ["C", "2i", 0.1683, 0.223, 0.5305], ["C", "2i", 0.1906, 0.6407, 0.232], ["C", "2i", 0.192, 0.3114, 0.0832], ["C", "2i", 0.2765, 0.7462, 0.2181], ["C", "2i", 0.3284, 0.1192, 0.2893], ["C", "2i", 0.3837, 0.3192, 0.1566], ["C", "2i", 0.4498, 0.2227, 0.2608], ["C", "2i", 0.4942, 0.8114, 0.1235], ["H", "2i", -0.013, 0.2094, 0.4897], ["H", "2i", 0.2814, 0.6024, 0.1758], ["H", "2i", 0.304, 0.2857, 0.4627], ["H", "2i", 0.3069, 0.4171, 0.5414], ["H", "2i", 0.2967, 0.1405, 0.5706], ["H", "2i", 0.3232, 0.1684, 0.8419], ["H", "2i", 0.3956, 0.8937, 0.0594], ["H", "2i", 0.4393, 0.9188, 0.2629], ["H", "2i", 0.4223, 0.2395, 0.9219], ["O", "2i", -0.0052, 0.5651, 0.7331], ["O", "2i", 0.2254, 0.0092, 0.7785], ["O", "2i", 0.3302, 0.5634, 0.6058], ["N", "2i", 0.1225, 0.5216, 0.6735], ["N", "2i", 0.2246, 0.9023, 0.2742], ["F", "2i", 0.0977, 0.7976, 0.9625], ["F", "2i", 0.1285, 0.4026, 0.9824], ["F", "2i", 0.3935, 0.0297, 0.3914], ["F", "2i", 0.3668, 0.7708, 0.6685], ["F", "2i", 0.5048, 0.4175, 0.1269]], "relaxed_in": "r²SCAN+rVV10", "starting_structure": "a measured one from the Crystallography Open Database"}, "ground_state": {"method": "r²SCAN+rVV10", "program": "dft", "energy_above_hull_meV_per_atom": 400, "band_gap_eV": 2.7, "magnetic_order": "none"}, "notes_on_the_results": {"notes": ["Spin–orbit coupling doesn't change the gap in r²SCAN on this structure, and so is taken not to change HSE06's.", "The remaining notes are on the crystal's structure and ground state.", "Its volume ends 7% smaller than in the measured structure from which it began. The calculation leaves out thermal and zero-point expansion."]}, "run_times": {"this_property": ["HSE06 single point with band energies (68 atoms, 16 k-points, bands at 5 k-points): 57 s on 32 vCPUs (Intel Xeon).", "r²SCAN single point, 2 runs (68 atoms): 17 s (16 k-points) and 49 s (72 k-points) on 16 vCPUs (Intel Xeon).", "r²SCAN single point with band energies, 3 runs (68 atoms, 16 k-points): from 22 s (bands at 15 k-points) to 88 s (bands at 96 k-points) on 16 vCPUs (Intel Xeon), summing to 2.3 min.", "r²SCAN+SOC single point with band energies (68 atoms, 16 k-points, with a search for the band edges over many further k-points): 58 s on 16 vCPUs (Intel Xeon).", "Together these used 1.7 vCPU-hours.", "Of these, the runs added for a study of the band edges with spin–orbit coupling (methods run: r²SCAN, r²SCAN+SOC) used 70 vCPU-minutes.", "A calculation may also rest on runs that weren't added for it."]}}